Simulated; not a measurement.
{"material": "AlN with Sc on 41.7% of the cation sites, as a (0001) film at +3% biaxial strain", "series": ["AlN with n Sc on cation sites, in a cell of 48 formula units, as a film at +3% strain: the number n changes", "AlN with 20 Sc on cation sites, in a cell of 48 formula units, as a film: the strain changes"], "method": "Plane-wave PAW DFT in our DFT code, with static nuclei, in a neutral periodic cell of 48 formula units, Al28Sc20N48. Structures were searched with the learned potential PET-MAD, which also proposed the steps, and relaxed on r²SCAN+rVV10's forces at the k-point (¼, ¼, ¼). Values in r²SCAN, PBEsol and LDA are each relaxed again in that functional, on its own lattice, and HSE06's are single points on the r²SCAN+rVV10 structures. Energies, gaps and charges are taken on four k-points that include Γ, after a search for lower electronic states, which also tries spin in the main method, and in the others if the gap is narrow. A gap is between the last filled and the first empty level there, a defect's included. The smooth cutoff is centred at 570 eV, or 510 eV in HSE06. The film is a bulk cell with no surfaces, whose plane is held at this strain from the same composition's stress-free wurtzite phase (positive is tensile). Its height is free. The cations are in one fixed quasi-random arrangement. Coordinations are Hoppe's effective ones, with their weighted bond lengths. The layered structure is the wurtzite's own cell, relaxed with each column's mean buckling held at zero, so it needn't be a minimum. Two cells' levels are lined up by the mean electrostatic potential at their N atoms. There is no vibrational, surface or interface energy.", "known_errors": ["The checks against measurements give mean differences, for r²SCAN+rVV10 unless another method is named. Our marks were set beforehand. A value's is in brackets, and changes between compositions or stresses have to be within 50% of their size, with 80% going the right way.", "The lattice constant a, against AlScN and GaScN films: 0.8% off on 13 values (mark 1%); the changes are 31% off; 9 of 9 go the right way. This met our marks.", "The ratio c/a, against AlScN, AlBN, GaScN and ZnMgO films: 0.9% off on 20 values (mark 1.5%); the changes are 33% off; 12 of 12 go the right way. This met our marks.", "The HSE06 gap, against AlScN, AlBN, AlYN and ZnMgO films: 12% off on 13 values (mark 10%); the changes are 39% off; 7 of 8 go the right way. This missed our marks.", "The dopant's share past which rock salt is lower than wurtzite, against where it first appears in films: 33% off on 4 values (mark 25%). This missed our marks. It's 49% against 35 to 40% in AlScN, 37% against 58% in ZnMgO, and 19% against 30% in AlCrN.", "Other dopants weren't checked, nor the effects of vacancies or strain.", "VASP's r²SCAN+rVV10 differs by 1% on 7 energies (of 339 meV per formula unit on average).", "In undoped crystals, on 33 energies (of 350 meV per formula unit on average), the differences from the RPA are 3% for r²SCAN+rVV10, 5% for r²SCAN, 9% for PBEsol, 6% for LDA and 4% for HSE06.", "A doped cell's stress-free phases are searched twice, the second time harder. So a lower form may remain.", "Another quasi-random arrangement of the dopants changed 36 energies between phases by 5% on average, and 27 meV per formula unit at most."], "doubts": ["Some of these results are doubtful; see the notes after them."], "energy_over_the_wurtzite_phase_meV_per_formula_unit": {"layered hexagonal (held flat)": {"r²SCAN+rVV10": 29.6, "r²SCAN": 41.9, "PBEsol": 3.7, "HSE06": 30.0, "methods_agree_on_the_sign": "yes among these, but the wurtzite phase isn't kept in LDA"}}, "lowest_of_these": {"r²SCAN+rVV10": "wurtzite", "r²SCAN": "wurtzite", "PBEsol": "wurtzite", "HSE06": "wurtzite"}, "changes": {"from": "AlN with Sc on 41.7% of the cation sites, as a (0001) film at 0% biaxial strain", "the layered hexagonal (held flat) phase's energy over the wurtzite phase's, in meV per formula unit": {"r²SCAN+rVV10": -140.0, "r²SCAN": -145.9, "PBEsol": -118.2, "HSE06": -139.1, "methods_agree_on_the_sign": "yes among these, but the wurtzite phase isn't kept in LDA"}, "the wurtzite phase's gap, in eV": {"r²SCAN+rVV10": -1.14, "r²SCAN": -1.07, "PBEsol": -1.36, "HSE06": -1.18, "methods_agree_on_the_sign": "yes among these, but the wurtzite phase isn't kept in LDA"}, "the wurtzite phase's last filled and first empty levels, in eV": {"HSE06": [0.73, -0.45]}}, "phases": {"wurtzite": {"search": "PET-MAD relaxed 17 starts, of which 17 kept this phase, and r²SCAN+rVV10 refined 1.", "r²SCAN+rVV10": {"a_A": 3.407, "c_A": 4.681, "c_over_a": 1.374, "mean_u": 0.4315, "least_and_most_buckling_of_a_column_A": [0.09, 0.45], "volume_per_cation_site_A3": 23.53, "by_element": {"Al": {"coordination": 3.9, "bond_A": 1.929, "bader_charge_e": 2.49}, "Sc": {"coordination": 4.3, "bond_A": 2.115, "bader_charge_e": 1.89}, "N": {"coordination": 3.9, "bond_A": 1.987, "bader_charge_e": -2.24}}, "mean_stress_in_the_plane_GPa": 4.8}, "r²SCAN": {"a_A": 3.406, "c_A": 4.728}, "PBEsol": {"a_A": 3.418, "c_A": 4.535}, "gap_eV": {"r²SCAN+rVV10": 2.42, "r²SCAN": 2.57, "PBEsol": 1.65, "HSE06": 3.25}}, "layered hexagonal (held flat)": {"r²SCAN+rVV10": {"a_A": 3.407, "c_A": 4.369, "c_over_a": 1.282, "mean_u": 0.5, "least_and_most_buckling_of_a_column_A": [0.0, 0.0], "volume_per_cation_site_A3": 21.96, "by_element": {"Al": {"coordination": 4.3, "bond_A": 1.953, "bader_charge_e": 2.51}, "Sc": {"coordination": 4.7, "bond_A": 2.096, "bader_charge_e": 1.87}, "N": {"coordination": 4.4, "bond_A": 2.005, "bader_charge_e": -2.24}}, "mean_stress_in_the_plane_GPa": -7.1}, "r²SCAN": {"a_A": 3.406, "c_A": 4.385}, "PBEsol": {"a_A": 3.418, "c_A": 4.343}, "LDA": {"a_A": 3.401, "c_A": 4.291}, "gap_eV": {"r²SCAN+rVV10": 1.6, "r²SCAN": 1.62, "PBEsol": 1.21, "LDA": 1.16, "HSE06": 2.39}, "last_filled_and_first_empty_levels'_shifts_from_the_wurtzite_phase_eV": {"HSE06": [0.61, -0.26]}}}, "r²SCAN+rVV10_structure_of_the_wurtzite_phase": {"cell_A": [[10.221, 0.0, 0.0], [0.0, 11.802, 0.0], [0.0, 0.0, 9.362]], "fractional_positions": {"Al": "0.9977 0.0035 0.0037; 0.1655 0.2416 0.0033; 0.9948 0.0069 0.5088; 0.1508 0.2531 0.5081; 0.9951 0.1680 0.7595; 0.1564 0.4102 0.7586; 0.9939 0.6702 0.2634; 0.1567 0.9213 0.2576; 0.9912 0.4947 0.5138; 0.9958 0.6680 0.7441; 0.1596 0.9233 0.7533; 0.3345 0.1717 0.2653; 0.5022 0.4100 0.2671; 0.5123 0.2466 0.5080; 0.5028 0.7508 0.0073; 0.5111 0.9218 0.2585; 0.5054 0.9117 0.7517; 0.8340 0.2507 0.9993; 0.6757 0.0025 0.5130; 0.8346 0.2492 0.5134; 0.6758 0.1648 0.7561; 0.8308 0.4148 0.7550; 0.6616 0.4953 0.0032; 0.8376 0.9122 0.2637; 0.6807 0.5007 0.5084; 0.8312 0.7468 0.5111; 0.6714 0.6668 0.7609; 0.8414 0.9196 0.7451", "Sc": "0.0005 0.1608 0.2432; 0.1596 0.4122 0.2376; 0.9930 0.5001 0.9845; 0.1594 0.7589 0.9938; 0.1536 0.7567 0.4925; 0.3339 0.9998 0.9957; 0.4994 0.2518 0.9901; 0.3350 0.0008 0.4875; 0.3279 0.1672 0.7323; 0.5097 0.4180 0.7305; 0.3364 0.4960 0.9880; 0.3324 0.6700 0.2417; 0.3249 0.4919 0.4904; 0.5149 0.7519 0.4902; 0.3335 0.6730 0.7387; 0.6754 0.9949 0.9865; 0.6683 0.1625 0.2452; 0.8303 0.4176 0.2467; 0.8376 0.7554 0.9880; 0.6735 0.6640 0.2357", "N": "0.9948 0.9879 0.2070; 0.1780 0.2377 0.2076; 0.9928 0.1672 0.4674; 0.1432 0.4101 0.4639; 0.0002 0.0074 0.7093; 0.1453 0.2545 0.7102; 0.9982 0.1669 0.9665; 0.1619 0.4003 0.9689; 0.9953 0.5176 0.2072; 0.1524 0.7587 0.2312; 0.9840 0.6566 0.4733; 0.1495 0.9311 0.4590; 0.9964 0.4977 0.7223; 0.1522 0.7611 0.7214; 0.0003 0.6676 0.9448; 0.1541 0.9310 0.9576; 0.3375 0.0029 0.2326; 0.4902 0.2521 0.2224; 0.3314 0.1837 0.4765; 0.5189 0.4104 0.4776; 0.3347 0.9852 0.7184; 0.5167 0.2404 0.7157; 0.3228 0.1704 0.9530; 0.5098 0.4212 0.9511; 0.3430 0.4910 0.2340; 0.5035 0.7640 0.2204; 0.3319 0.6692 0.4785; 0.5204 0.9276 0.4626; 0.3165 0.4927 0.7250; 0.5188 0.7518 0.7139; 0.3413 0.6740 0.9794; 0.5036 0.9036 0.9551; 0.6765 0.9865 0.2126; 0.8350 0.2503 0.2016; 0.6750 0.1645 0.4728; 0.8339 0.4109 0.4742; 0.6723 0.0000 0.7196; 0.8341 0.2499 0.7184; 0.6784 0.1694 0.9639; 0.8176 0.4103 0.9613; 0.6506 0.4893 0.2071; 0.8469 0.7574 0.2141; 0.6845 0.6573 0.4595; 0.8359 0.9154 0.4723; 0.6855 0.5105 0.7108; 0.8314 0.7522 0.7179; 0.6582 0.6593 0.9712; 0.8518 0.9241 0.9451"}}, "notes_on_the_results": {"doubts": ["In LDA, the wurtzite phase flattened into the non-polar layered structure. It ended with a mean buckling of -0.04 Å, 24 columns flat, and its atoms 0.10 Å rms sideways from their sites."]}, "run_times": ["one phase's search with PET-MAD, and its r²SCAN+rVV10 relaxations in our DFT code (96 atoms): 173 s on 4 vCPUs (AMD EPYC).", "one phase's search with PET-MAD, and its r²SCAN+rVV10 relaxations in our DFT code (96 atoms): 137 s on 8 vCPUs (AMD EPYC).", "one phase's r²SCAN+rVV10 relaxations in our DFT code as a clamped film, with starts and steps from PET-MAD (96 atoms): 174 s on 4 vCPUs (AMD EPYC).", "one route's r²SCAN+rVV10 relaxations and elastic bands in our DFT code, with starts and steps from PET-MAD (96 atoms): 614 s on 8 vCPUs (AMD EPYC).", "r²SCAN+rVV10 single points in our DFT code, with a search for lower electronic states and Bader charges (96 atoms): 270 s on 16 vCPUs (AMD EPYC).", "the phases, bands and saddle relaxed again in r²SCAN, in our DFT code, with steps from PET-MAD (96 atoms): 710 s on 8 vCPUs (AMD EPYC).", "r²SCAN single points in our DFT code, with a search for lower electronic states (96 atoms): 178 s on 16 vCPUs (AMD EPYC).", "the phases, bands and saddle relaxed again in PBEsol, in our DFT code, with steps from PET-MAD (96 atoms): 631 s on 8 vCPUs (AMD EPYC).", "PBEsol single points in our DFT code, with a search for lower electronic states (96 atoms): 35 s on 16 vCPUs (AMD EPYC).", "the phases, bands and saddle relaxed again in LDA, in our DFT code, with steps from PET-MAD (96 atoms): 237 s on 8 vCPUs (AMD EPYC).", "LDA single points in our DFT code, with a search for lower electronic states (96 atoms): 16 s on 16 vCPUs (AMD EPYC).", "HSE06 single points in our DFT code, with a search for lower electronic states (96 atoms): 39 s on one H200."]}